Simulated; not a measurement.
{"formula": "FrLaS2", "space_group": "R-3m", "property": "relaxed structure and formation energy", "method": {"name": "r²SCAN+rVV10", "program": "dft", "known_error": "On compounds with a large volume per atom in our tests, it missed measured formation enthalpies by 0.06 eV per atom and volumes by 1.7% on average."}, "notes": ["A learned potential took the relaxation's first steps, and DFT finished it. No distortion of lower symmetry was looked for, except any that an order of spins or orbitals brings, so the crystal may be unstable against one.", "The values with spin–orbit coupling rest on a further run, with no atom moved. All the others leave it out.", "The hull is built from a list of measured and predicted phases of these elements, in the same method. Most of those were relaxed by a learned potential and then loosely by DFT, which in a few left the potential's cell as it was.", "Nearly all the compounds of Fr from which the hull is built are copies of like elements' compounds, so a missing competing phase is likelier than usual.", "Francium has no stable isotope, so this crystal is radioactive.", "The gap in r²SCAN+rVV10 is typically 20 to 30% too narrow, by our tests."], "caution": "Some of these results are doubtful; see the notes after them.", "structure": {"cell": {"a": 4.32, "c": 24.57}, "sites": [["Fr", "3a", 0, 0, 0], ["La", "3b", 0, 0, 0.5], ["S", "6c", 0, 0, 0.2282]], "relaxed_in": "r²SCAN+rVV10", "before_relaxation": {"source": "a guess, made by putting other elements into another crystal's structure, with its cell estimated from like compounds, by learned potentials and a fit to DFT's volumes", "space_group": "R-3m", "cell": {"a": 4.365, "c": 24.398}, "sites": [["Fr", "3a", 0, 0, 0], ["La", "3b", 0, 0, 0.5], ["S", "6c", 0, 0, 0.2294]]}}, "values": {"formation_energy_eV_per_atom": -2.149, "energy_above_hull_meV_per_atom": 0, "band_gap_eV": 2.72, "gap_is_direct": false, "least_direct_gap_eV": 2.87, "density_g_per_cm3": 5.34, "volume_Å3_per_atom": 33.09, "magnetic_order": "none", "formation_energy_with_spin_orbit_eV_per_atom": -2.152, "band_gap_with_spin_orbit_eV": 2.69, "least_direct_gap_with_spin_orbit_eV": 2.78, "dimensions_of_bonding": 3, "is_polar": false, "nearest_neighbours_Å": {"La–S": 2.92, "Fr–S": 3.59}, "neighbours": {"Fr": "6 S at 3.59 Å", "La": "6 S at 2.92 Å [LaS₆ octahedron, angles 84 to 96°]", "S": "3 La at 2.92 Å and 3 Fr at 3.59 Å"}, "lowest_mixture_of_other_formulas": [{"formula": "La2S3", "space_group": "Pnma", "share_of_atoms": 0.625, "formation_energy_eV_per_atom": -2.538, "structure_is_from": "the Materials Project"}, {"formula": "Fr2S", "space_group": "Pnma", "share_of_atoms": 0.375, "formation_energy_eV_per_atom": -1.187, "structure_is_by_analogy": true}], "energy_above_that_mixture_meV_per_atom": -117}, "notes_on_the_results": {"notes": ["Through its 6 S, La shares edges with 6 La. That count leaves out Fr.", "The formation energy is relative to bcc Fr (a calculated form, as the solid has never been made), double hcp La and orthorhombic S₈.", "Another structure of this formula, one built by analogy with a form of CsPrS₂, in space group P6_3/mmc, lies 2 meV per atom below the crystal, which counts as a tie, and has nearly the same volume.", "The relaxed crystal is itself among the listed phases, one built by analogy with a form of CsLaS₂.", "No moments survive from a start with parallel spins.", "The band gap is indirect, from a point near k = (0.25, 0.02, 0.9) to the zone-boundary point k = (0, 0.5, 1). The least direct gap lies at the zone-boundary point k = (0, 0.5, 1). Here k is in the reciprocal axes of the conventional cell."]}, "run_times": {"relaxation_and_ground_state": ["The learned potential PET-MAD, first guess at the structure, which DFT may not use (4 atoms): 15 s on 4 vCPUs (AMD EPYC).", "r²SCAN+rVV10 single point, 3 runs (4 atoms): from 11 s (49 k-points) to 19 s (81 k-points, spin-polarised) on 4 vCPUs (Intel Xeon), summing to 47 s.", "r²SCAN+rVV10 relaxation (4 atoms, 81 k-points, 4 steps): 33 s on 4 vCPUs (Intel Xeon).", "r²SCAN+rVV10 single point with band energies, 3 runs (4 atoms, 81 k-points): from 8 s (bands at 15 k-points) to 11 s (bands at 23 k-points) on 4 vCPUs (Intel Xeon), summing to 30 s.", "r²SCAN+rVV10+SOC single point with band energies (4 atoms, 49 k-points, bands at 10 k-points): 25 s on 4 vCPUs (Intel Xeon).", "Together these used 10 vCPU-minutes."]}}